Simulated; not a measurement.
{"formula": "Ce2O2Te", "space_group": "I4/mmm", "property": "electric field gradients and quadrupole couplings", "method": {"name": "r²SCAN", "program": "dft", "known_error": "In our tests on 74 crystals, none a known magnet or with a U, 83 quadrupole couplings lay typically 10% from the measured ones, but small ones can be far off, and in four salts with nearly degenerate d orbitals Fe's Mössbauer splittings were mostly 1.6 to 3 times too large."}, "notes": ["The gradients are for atoms at rest. Vzz is the tensor's principal value of largest size. A coupling is the size of eQVzz/h, for the isotope's tabulated quadrupole moment Q (Stone, IAEA, INDC(NDS)-0833, 2021).", "Spin–orbit coupling is left out, which can move the gradients at and beside Ce and Te. In our tests it moved some heavy elements' by next to nothing, and Bi's in Bi₂Se₃ by over half.", "The gradients are those of the magnetic state, whose order, uneven filling of the orbitals or slight distortion can give a site a gradient or an asymmetry that the structure's symmetry forbids. Where it makes a site's atoms differ, the largest is given. An NQR line leaves out the hyperfine field of that order, which would split it.", "The remaining notes are on the crystal's structure and ground state.", "r²SCAN leaves the 4f electron of trivalent Ce at the Fermi level, which can make an insulator a metal. A partly filled 4f shell has several states in r²SCAN, and a calculation can end in one that is up to 0.1 eV per atom above the lowest.", "Beside the open 4f shell of trivalent Ce, Eu or Yb, the gap in r²SCAN usually opens at the 4f levels, and was 4 to 8 times too narrow in our tests on five oxides.", "r²SCAN can choose the wrong magnetic order, or give one to a crystal that really has none."], "caution": "The crystal's structure or ground state is in some doubt; see the notes after the results.", "structure": {"cell": {"a": 4.079, "c": 12.968}, "sites": [["Ce", "4e", 0, 0, 0.3414], ["O", "4d", 0, 0.5, 0.25], ["Te", "2a", 0, 0, 0]], "relaxed_in": "r²SCAN", "starting_structure": "a measured one from the Crystallography Open Database"}, "values": {"sites": {"Ce": {"Vzz_1e21_V_per_m2": null}, "O": {"Vzz_1e21_V_per_m2": 0.48, "asymmetry": 0.65, "Vzz_axis": "along c", "isotope": "17O", "quadrupole_coupling_size_MHz": 0.297, "highest_NQR_line_MHz": 0.083}, "Te": {"Vzz_1e21_V_per_m2": -1.14, "asymmetry": 0.49}}}, "ground_state": {"method": "r²SCAN", "program": "dft", "energy_above_hull_meV_per_atom": 0, "magnetic_order": "ferromagnetic", "kind_of_order_is_decided_in_this_method": false}, "notes_on_the_results": {"notes": ["In 10²¹ V/m², Vzz comes out as +6.29 (asymmetry 0.26) at Ce. That isn't given as a value, since the f shell may be partly filled, and this calculation can't be relied on for which of its orbitals are filled.", "By Löwdin's projections, O's p orbital along the axis of Vzz holds 1.64 electrons, and the two across it 1.62 each on average. These counts move charge from anions to cations, so they compare only between sites with like neighbours, and to about 0.03 electron. In our tests an imbalance of under 0.2 electron followed the gradient poorly.", "The remaining notes are on the crystal's structure and ground state.", "A distortion to a lower symmetry strains the crystal by up to 0.6% and shifts atoms by up to 0.03 Å, which is averaged out in the structure that is given."]}, "run_times": {"this_property": ["r²SCAN single point with electric field gradients (10 atoms, 200 k-points, spin-polarised): 59 s on 16 vCPUs (AMD EPYC).", "r²SCAN single point (10 atoms, 200 k-points, spin-polarised): 83 s on 16 vCPUs (AMD EPYC).", "Together these used 38 vCPU-minutes."]}}